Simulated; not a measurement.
{"formula": "Ti3Zn2In2", "space_group": "Cmmm", "property": "altermagnetism and spin splitting", "method": {"name": "r²SCAN", "program": "dft", "known_error": "Its classing of a given order agreed with a second analysis for all 137 antiferromagnets in our tests, so it is as sure as the calculated order and structure."}, "notes": ["The remaining notes are on the crystal's structure and ground state.", "r²SCAN can give a metal moments that are too large, or that the real one lacks, and can choose the wrong order."], "values": {"is_altermagnet": false, "largest_spin_moment_within_a_sphere_μB": 1.03}, "structure": {"cell": {"a": 4.255, "b": 19.197, "c": 2.972}, "sites": [["Ti", "2a", 0, 0, 0], ["Ti", "4i", 0, 0.1584, 0], ["Zn", "4j", 0, 0.2815, 0.5], ["In", "4j", 0, 0.4209, 0.5]], "relaxed_in": "r²SCAN", "starting_structure": "a calculated one from the Alexandria database"}, "ground_state": {"method": "r²SCAN", "program": "dft", "energy_above_hull_meV_per_atom": 24, "magnetic_order": "antiferromagnetic"}, "notes_on_the_results": {"notes": ["In the calculated order, spins are parallel out to 2.97 Å, and opposed in all of the Ti1–Ti1 pairs at 4.26 Å and in all at 5.19 Å. That leaves out the Ti atoms with smaller moments. An element's sites are numbered as they come in the structure. The real crystal's pattern can be another.", "It isn't an altermagnet, since a translation takes one spin's atoms to the other's, which makes the two spins' bands the same at every k-point. None of the orders that were searched is one."]}}